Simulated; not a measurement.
{"formula": "CoGa2Al6", "space_group": "Immm", "property": "relaxed structure and formation energy", "method": {"name": "r²SCAN", "program": "dft", "known_error": "On alloys and other crystals with few anions or none in our tests, it missed measured formation enthalpies by 0.05 eV per atom and volumes by 1.5% on average. Its competing phases and elements may have used one too. Put on one zero, their energies agreed within 0.13 meV per atom in nine of ten, but about one magnetic run in fifty ended in another state."}, "notes": ["The hull is built from a list of measured and predicted phases of these elements, in the same method. Most of those were relaxed by a learned potential and then loosely by DFT, which in a few left the potential's cell as it was.", "In our tests the cohesive energies of 22 transition metals missed by 0.4 eV per atom on average, and a compound carries its elements' errors in proportion.", "The states at the Fermi level are averaged over about 0.1 eV.", "A label such as Al1 counts that element's sites, in the structure's order.", "The formation energy is relative to ferromagnetic fcc Co (lower in r²SCAN than its usual form), α-Ga and fcc Al.", "r²SCAN puts the magnetic metals Cr, Fe and Co too low in energy beside many of their compounds, so one that has been made can seem unstable, most of all where that element is among its competing phases. In our tests, the formation energies of CoSb, Co₂P, Zr₂Co, HfCo₂, FeGe, FeSi and Cr₃Si lay about 0.1 to 0.2 eV per atom above measured ones, but those of Pt's alloys with Cr or Fe (CrPt₃, FePt, FePt₃ and Fe₃Pt) lay about as far below."], "values": {"formation_energy_eV_per_atom": -0.157, "energy_above_hull_meV_per_atom": 16, "cohesive_energy_eV_per_atom": 3.71, "band_gap_eV": 0.0, "states_at_fermi_level_per_eV_per_atom": 0.2, "unenhanced_sommerfeld_coefficient_mJ_per_K2_per_mol_of_atoms": 0.47, "density_g_per_cm3": 3.92, "volume_Å3_per_atom": 16.95, "magnetic_order": "none", "dimensions_of_bonding": 3, "is_polar": false, "nearest_neighbours_Å": {"Co–Al": 2.36, "Ga–Al": 2.6}, "neighbours": {"Co": "8 Al (4 at 2.36 and 4 at 2.44 Å) [cube]", "Ga": "8 Al (4 at 2.60, 2 at 2.63 and 2 at 2.67 Å) [cube]", "Al1": "2 Co at 2.44 Å, 5 Al (1 at 2.63 and 4 at 2.81 Å) and 2 Ga at 2.67 Å", "Al2": "1 Co at 2.36 Å, 3 Ga (2 at 2.60 and 1 at 2.63 Å) and 3 Al (1 at 2.79 and 2 at 2.81 Å)"}, "lowest_mixture_of_other_formulas": [{"formula": "Co2Al9", "space_group": "P2_1/c", "share_of_atoms": 0.611, "formation_energy_eV_per_atom": -0.283, "structure_is_from": "the Materials Project"}, {"formula": "Ga", "share_of_atoms": 0.222}, {"formula": "Al", "share_of_atoms": 0.167}], "energy_above_that_mixture_meV_per_atom": 16}, "structure": {"cell": {"a": 4.118, "b": 5.95, "c": 12.454}, "sites": [["Co", "2a", 0, 0, 0], ["Ga", "4i", 0, 0, 0.3325], ["Al", "4h", 0, 0.2788, 0.5], ["Al", "8l", 0, 0.2342, 0.153]], "relaxed_in": "r²SCAN", "before_relaxation": {"source": "a calculated one from the Alexandria database", "space_group": "C2/m", "cell": {"a": 13.192, "b": 5.93, "c": 4.209, "beta": 107.72}, "sites": [["Co", "2a", 0, 0, 0], ["Ga", "4i", 0.3312, 0, 0.3396], ["Al", "4h", 0, 0.2219, 0.5], ["Al", "8j", 0.1525, 0.2374, 0.1452]]}}, "notes_on_the_results": {"notes": ["DFT reaches this structure both by itself and after a learned potential has taken the relaxation's first steps. No distortion of lower symmetry was looked for, except any that an order of spins or orbitals brings, so the crystal may be unstable against one.", "The crystal's relaxation began in space group C2/m with 9 atoms in the primitive cell, and ended within 0.03 Å of the higher symmetry of space group Immm.", "Another structure of this formula, one from Alexandria in space group P-62m, lies 39 meV per atom above the crystal.", "No lower state came from starting with parallel or opposed spins."]}, "run_times": {"relaxation_and_ground_state": ["The learned potential PET-OMat, first guess at the structure, which DFT may not use (9 atoms): 18 s on 4 vCPUs (AMD EPYC).", "r²SCAN single point, 7 runs (9 atoms): from 11 s (240 k-points, light settings) to 22 s (192 k-points, spin-polarised, light settings) on 4 vCPUs (AMD EPYC), summing to 1.7 min.", "r²SCAN single point, 4 runs (18 atoms, spin-polarised, light settings): from 11 s to 15 s (both of those: 120 k-points) on 16 vCPUs (AMD EPYC), summing to 50 s.", "r²SCAN relaxation, 3 runs (9 atoms): from 6 s (100 k-points, 5 steps) to 18 s (576 k-points, 4 steps) on 16 vCPUs (AMD EPYC), summing to 34 s.", "r²SCAN single point with band energies (9 atoms, 320 k-points, bands at 418 k-points): 12 s on 16 vCPUs (AMD EPYC).", "Together these used 34 vCPU-minutes."]}}